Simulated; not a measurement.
{"formula": "FeRh8Pt2", "space_group": "C2/m", "property": "Bader charges", "method": {"name": "r²SCAN, with Bader's analysis of the density", "program": "our DFT code", "known_error": "In our tests on over 100 crystals, our DFT code's and VASP's mean charges of an element differed by 0.01 e in the median, and by about 0.3 e at most, in perchlorates, where our DFT code's match a calculation with all the electrons."}, "notes": ["Sites are numbered by element in the order of the structure's list, and are given only where an element's atoms differ by 0.05 e or more.", "A Bader charge is not an oxidation state: in a salt it's usually smaller, and in an alloy it also counts how the atoms share the space.", "Our own script averages the atoms' charges, and gives any maximum of the density on a bond between two like atoms of a non-metal or metalloid to those atoms.", "Electrons between the atoms, as in an electride, count as an atom's unless the density has a maximum there.", "The values leave out spin–orbit coupling.", "The remaining notes are on the crystal's structure and ground state.", "r²SCAN puts the magnetic metals Cr, Fe and Co too low in energy beside many of their compounds, so one that has been made can seem unstable, most of all where that element is among its competing phases.", "r²SCAN can give a metal moments that are too large, or that the real one lacks, and can choose the wrong order."], "structure": {"cell": {"a": 13.757, "b": 3.824, "c": 6.033, "beta": 105.25}, "sites": [["Fe", "2a", 0, 0, 0], ["Rh", "4i", 0.0881, 0, 0.4488], ["Rh", "4i", 0.1789, 0, 0.9107], ["Rh", "4i", 0.3666, 0, 0.8235], ["Rh", "4i", 0.4569, 0, 0.2693], ["Pt", "4i", 0.2746, 0, 0.3614]], "relaxed_in": "r²SCAN", "starting_structure": "a calculated one from the Alexandria database"}, "values": {"mean_charges_e": {"Fe": 0.79, "Rh": -0.03, "Pt": -0.28}, "charges_of_unlike_sites_e": {"Rh1": 0.01, "Rh2": 0.0, "Rh3": -0.05, "Rh4": -0.09}, "mean_basin_volumes_Å3": {"Fe": 9.8, "Rh": 14.0, "Pt": 15.7}}, "ground_state": {"method": "r²SCAN", "program": "our DFT code", "energy_above_hull_meV_per_atom": 40, "magnetic_order": "antiferromagnetic"}, "run_times": {"this_property": ["Our DFT code, r²SCAN single point with Bader charges (22 atoms, 300 k-points, spin-polarised): 70 s on 16 vCPUs (AMD EPYC)."]}}